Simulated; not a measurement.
{"formula": "CaNpO2(SeO3)2", "space_group": "P-1", "property": "effective masses", "method": {"name": "r²SCAN without spin–orbit coupling or phonons, as the bare bands' conductivity masses, averaged over each edge's carriers at 300 K", "program": "The DFT code and BoltzTraP2 26.3.1"}, "notes": ["A carrier's mass is the harmonic mean over directions.", "The distance to the next band is the least at one k-point, among the states within 0.1 eV of the edge.", "The moments are held in their order, which a real crystal may have lost at 300 K. Another order, even of nearly the same energy, can halve or double a heavy mass.", "Values are capped at 50 mₑ. A heavier mass is only rough, and the interpolation's noise can make it far too light.", "In reality an actinide's 5f bands are much changed by spin–orbit coupling and by correlation, which are left out, so the figures for any edge that is made of them are only a rough guide.", "Coordinates of k are in the reciprocal axes of the conventional cell.", "The remaining notes are on the crystal's structure and ground state.", "A partly filled 5f shell has several states in r²SCAN, and a calculation can end in one that is up to 0.1 eV per atom above the lowest, with another gap and another ranking of the magnetic orders.", "The ground state's moments on neptunium are the spins alone, without the orbital moments that spin–orbit coupling brings. The real moments on neptunium, and their order, may be quite different, or they may vanish.", "r²SCAN puts the filled 5f levels of neptunium too high and the empty ones too low, so the real gap may be much wider than r²SCAN's, as it was by 1.5 to 2 eV in our tests of three dioxides.", "With spin–orbit coupling a gap in r²SCAN is usually too narrow, so it needn't be nearer the real one than the gap without.", "r²SCAN can choose the wrong magnetic order, or give one to a crystal that really has none."], "caution": "Some of these results are doubtful; see the notes after them.", "values": {"electron_mass_mₑ": 23, "electron_masses_by_direction_mₑ": {"along b": 7.6, "at 24° from [111]": "over 50", "at 17° from [10−1]": "over 50"}, "electron_density_of_states_mass_mₑ": 17, "effective_density_of_conduction_states_at_300_K_per_cm3": 1.7e+21, "conduction_bottom_at": "zone-boundary point k = (0.5, 0, −0.5)", "distance_to_the_next_conduction_band_of_its_spin_eV": 0.07, "hole_mass_mₑ": "over 50", "hole_masses_by_direction_mₑ": {"at 3° from b": "over 50", "at 12° from the normal to the bc plane": "over 50", "at 2° from the normal to the ab plane": "over 50"}, "hole_density_of_states_mass_mₑ": 32, "effective_density_of_valence_states_at_300_K_per_cm3": 4.5e+21, "valence_top_at": "zone-boundary point k = (0, 0.5, −0.5)", "distance_to_the_next_valence_band_of_its_spin_eV": 0.41}, "structure": {"cell": {"a": 5.555, "b": 6.667, "c": 11.026, "alpha": 103.17, "beta": 93.53, "gamma": 111.08}, "sites": [["Ca", "2i", 0.1694, 0.247, 0.4354], ["Np", "2i", 0.3325, 0.734, 0.8316], ["Se", "2i", 0.1856, 0.1853, 0.8741], ["Se", "2i", 0.2389, 0.706, 0.3514], ["O", "2i", 0.0558, 0.6448, 0.9056], ["O", "2i", 0.0567, 0.5197, 0.6501], ["O", "2i", 0.1765, 0.9023, 0.4544], ["O", "2i", 0.1742, 0.9795, 0.7468], ["O", "2i", 0.3911, 0.4176, 0.8394], ["O", "2i", 0.3935, 0.1816, 0.249], ["O", "2i", 0.3909, 0.1286, 0.9715], ["O", "2i", 0.4291, 0.6252, 0.436]], "relaxed_in": "r²SCAN", "starting_structure": "a guess, made by putting other elements into another crystal's structure, and relaxing or resizing it with learned potentials"}, "ground_state": {"method": "r²SCAN", "program": "dft", "energy_above_hull_meV_per_atom": 0, "magnetic_order": "antiferromagnetic", "kind_of_order_is_decided_in_this_method": false}, "notes_on_the_results": {"notes": ["Electrons, whose edge lies at the zone-boundary point k = (0.5, 0, −0.5): 7.60 mₑ along b, 1000 at 24° from [111] and 2100 at 17° from [10−1], with a harmonic mean of 22.6. Their density-of-states mass, with all bands and valleys, is 16.7 mₑ. At the edge's own wavevector, the next band of its spin lies 0.27 eV higher. Among the states within 0.1 eV of the edge, that vertical distance falls to about 0.07 eV.", "The valence band comes within 0.02 eV of its top at the zone-boundary point k = (0.5, 0, −0.5) too.", "Holes, whose edge lies at the zone-boundary point k = (0, 0.5, −0.5): 520 mₑ at 3° from b, 4800 at 12° from the normal to the bc plane and 14000 at 2° from the normal to the ab plane, with a harmonic mean of 1400. Their band comes within 0.02 eV of that edge at the zone-boundary point k = (0.5, 0, −0.5), where the gap counts as direct. Their density-of-states mass, with all bands and valleys, is 31.7 mₑ. At the edge's own wavevector, the next band of its spin lies 0.42 eV lower. Among the states within 0.1 eV of the edge, that vertical distance falls to about 0.41 eV.", "HSE06 puts a band edge in another valley, so the masses may differ from these.", "The gap of these bands, 1.31 eV, is well under HSE06's, 3.10, so their edges may be other states than the real ones, or have other shapes.", "The remaining notes are on the crystal's structure and ground state.", "The magnetic order is undecided, since the lowest states are too close to rank with confidence.", "The gap depends on the order: in r²SCAN and on the same k-points, another state, with a net moment of 1.0 μB per formula unit, has a gap that is 0.11 eV narrower."], "on_the_method": {"known_error": "We have no test on magnets or on bands as narrow as its electrons' and holes', whose masses depend strongly on the functional, and whose real carriers often hop as small polarons."}}, "run_times": {"this_property": ["r²SCAN single point with band energies, 4 runs (24 atoms, 120 k-points, spin-polarised): from 3.3 min (bands at 40 k-points) to 11 min (bands at 320 k-points) on 16 vCPUs (Intel Xeon), summing to 29 min.", "BoltzTraP2, band interpolation and Boltzmann transport (24 atoms, 12 bands, 82 irreducible k-points): 7 s on 4 vCPUs (AMD EPYC).", "Together these used 7.7 vCPU-hours."]}}